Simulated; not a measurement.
{"formula": "Sc6GeSi2S3", "space_group": "C2/m", "property": "plasma frequency and Fermi velocity", "method": {"name": "r²SCAN", "program": "The DFT code and BoltzTraP2 26.3.1", "known_error": "In our tests on 28 metals, its plasma frequencies missed the measured ones by 13% in the median and were mostly too high, most of all in the magnets Fe and FeSn, at 1.7 and 2.6 times the measured."}, "notes": ["BoltzTraP2 interpolated the bands from 1897 irreducible k-points. The sums over the Fermi surface are at 300 K, without spin–orbit coupling. The plasma frequency is Drude's, unscreened. All electrons are taken to have one mean free path λ, which isn't calculated. Correlations that make electrons heavier are left out."], "values": {"plasma_frequency_eV": 2.88, "rms_fermi_velocity_1e5_m_per_s": 5.34, "resistivity_times_mean_free_path_1e-16_ohm_m2": 33.3, "lowest_plasma_frequency_eV": 2.43, "highest_plasma_frequency_eV": 3.14, "resistivity_times_mean_free_path_along_best_axis_1e-16_ohm_m2": 28.0, "resistivity_times_mean_free_path_along_worst_axis_1e-16_ohm_m2": 46.0}, "structure": {"cell": {"a": 16.641, "b": 3.761, "c": 7.651, "beta": 104.71}, "sites": [["Sc", "4i", 0.1671, 0, 0.5829], ["Sc", "4i", 0.1671, 0, 0.0847], ["Sc", "4i", 0.5005, 0, 0.251], ["Ge", "2a", 0, 0, 0], ["Si", "4i", 0.3333, 0, 0.6664], ["S", "2c", 0, 0, 0.5], ["S", "4i", 0.3334, 0, 0.1666]], "relaxed_in": "r²SCAN", "starting_structure": "a calculated one from the Alexandria database"}, "ground_state": {"method": "r²SCAN", "program": "dft", "energy_above_hull_meV_per_atom": 74, "magnetic_order": "none"}, "notes_on_the_results": {"notes": ["The plasma frequency is 3.14 eV at 17° from [101], 3.03 along b and 2.43 at 25° from [10−1], with a root mean square of 2.88. On their own k-mesh, these sums have 0.22 states per eV and atom at the Fermi level.", "The resistivity times λ is 28.0 × 10⁻¹⁶ Ω m² at 17° from [101], 30.5 along b and 46.0 at 24° from [10−1], with a harmonic mean of 33.3."]}, "run_times": {"this_property": ["r²SCAN single point with band energies, 8 runs (12 atoms, 192 k-points): from 8 s (bands at 86 k-points) to 29 s (bands at 949 k-points) on 16 vCPUs (AMD EPYC), summing to 2.4 min.", "BoltzTraP2, band interpolation and Boltzmann transport, 4 runs (12 atoms, 8 bands): from 6 s (86 irreducible k-points) to 26 s (1,897 irreducible k-points) on 4 vCPUs (AMD EPYC), summing to 46 s.", "Together these used 41 vCPU-minutes."]}}